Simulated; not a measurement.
{"material": "P4/mmm MnPt(110) on Pnma IrGe(101)", "family": "joints between two conductors", "design": {"substrate": "IrGe", "film": "MnPt", "fit": 1}, "method": "One abrupt interface between two stoichiometric slabs in vacuum, at 0 K, with the film strained to the substrate. Indices are on the axes of each space group's standard setting. Each crystal was relaxed beforehand in r²SCAN+rVV10 in VASP. The learned potential PET-MAD ranked its faces and endings, and with D3 chose the arrangement, and but for magnetic metals and some other magnets set the film's thinning and inner displacements and each slab's far face, which DFT holds as they are. r²SCAN+rVV10 in our DFT code (PAW, 480 eV, dipole correction) relaxed up to 6 Å on each side of the interface, and the same atoms of each slab alone, for up to three pairs of endings. The values are those of the pair with the highest work of separation less the cost of its two cuts, which is the potential's less what the bare slabs gain in DFT.", "check_against_measurements": {"summary": "The works were compared with published values for 30 pairs. The 6 pairs of solid elements, whose values rest on estimated surface energies, were 0.27 J/m² off (root mean square), but the 24 of a metal on a carbide, nitride or boride, mostly measured as liquid drops and then raised by 28% (the median by which the solid metals' calculated surface energies exceed their liquids' measured surface tensions), were 1.3 J/m² too high on average, and their differences hardly beat predicting none (1.15 against 1.26 J/m²). The work functions of 41 faces, nearly all of elements, were 0.31 eV off, and 0.11 eV too low on average. Works between other compounds, and the distance, are unchecked. About a fifth of the library was added after this comparison: most of its magnets, ordered alloys and semimetals, every crystal of over 24 atoms, and those with Pr, Nd or a noble gas.", "properties": {"work of separation": {"bar": "missed, with an error in a change of 1.18 J/m², against a bar of 0.45 and 1.44 for predicting no change", "least_change_taken_as_resolved": "1.45 J/m²"}, "contact potential": {"bar": "missed, with an error in a change of 0.41 eV, against a bar of 0.30 and 0.82 for predicting no change", "least_change_taken_as_resolved": "0.45 eV"}}}, "warnings": ["r²SCAN often makes a magnetic metal's moments too large, as it may MnPt's.", "Nothing tests how far the two crystals would react in time, or whether this interface could be grown. Other faces, endings or oxygen contents can give very different values."], "substrate": {"formula": "IrGe", "space_group": "Pnma", "lattice_lengths_A": [5.56, 3.551, 6.255], "face": "(101)", "cells_in_the_ending": 1, "outer_planes_before_relaxing": "Ge, Ir₂Ge at 0.7 Å, Ir₂Ge at 2.5 Å", "on_the_relaxed_bare_face": "each element's outermost atom lies at a depth of 0.0 Å for Ge and 0.6 Å for Ir", "bare_work_function_eV": 5.01}, "film": {"formula": "MnPt", "space_group": "P4/mmm", "lattice_lengths_A": [2.826, 2.826, 3.649], "face": "(110)", "cells_in_the_ending": 1, "outer_planes_before_relaxing": "MnPt, MnPt at 2.0 Å", "on_the_relaxed_bare_face": "each element's outermost atom lies at a depth of 0.0 Å for Mn and 0.2 Å for Pt", "note": "The lattice lengths are the unstrained crystal's, and the bare levels the strained film's.", "bare_work_function_eV": 4.48}, "fit": "2 cells of MnPt(110) on 1 of IrGe(101), with [001] along [010], in 29.7 Å² and 48 atoms; the film is strained by +4.7% and −2.7% in the plane and −1.1% along its normal", "values": {"work_of_separation_J_per_m2": 3.43, "shortest_distance_across_A": 2.51, "contact_potential_eV": -0.54}, "standard_errors": {}, "definitions": {"work_of_separation_J_per_m2": "The energy to part the interface into two relaxed slabs, with the film still strained.", "shortest_distance_across_A": "The shortest distance between an atom of the substrate and one of the film.", "contact_potential_eV": "The film's work function less the substrate's, on the bare faces that join."}, "search": ["the learned potential PET-MAD, with D3's dispersion, relaxed 32 placings, and has a work of separation of 3.96 J/m² for this one", "IrGe ends, before relaxing and in one cell of its face, in Ge, Ir₂Ge at 0.7 Å, Ir₂Ge at 2.5 Å", "MnPt ends, before relaxing and in one cell of its face, in MnPt, MnPt at 2.0 Å", "MnPt's (110) is (100) on the fcc-like axes that are often used for it", "the potential has no spin, and was given V in place of Mn", "in the search, magnetic MnPt kept its bulk's structure throughout"], "other_endings": [], "bonding": "shortest distance across 2.51 Å (Pt–Ge, the film's atom first); contacts within 1.17 times their covalent radii and 0.7 Å of both atoms' shortest: Pt–Ge 13.5 per nm² at 2.51–2.82 Å, Mn–Ir 10.1 per nm² at 2.55–2.74 Å, Mn–Ge 10.1 per nm² at 2.71–2.72 Å, Pt–Ir 6.7 per nm² at 2.88–2.97 Å", "magnetism": ["bulk MnPt is antiferromagnetic, with 4.0 µB on Mn, which came lowest from 6 collinear starts in VASP's r²SCAN before it was relaxed, by 72 meV for each magnetic atom; longer and non-collinear orders weren't tried, and the real crystal's may differ", "in our DFT code's spheres, which differ from VASP's, its magnetic atoms nearest the interface have 4.0 µB on Mn, against 4.3 µB on Mn at the bare face; inside the slab they have 4.0 µB on Mn", "MnPt's cells are counted as magnetic ones, and its slab's moments needn't cancel", "with spins started as in the bulk, the joined cell has −0.1 µB, and its parts −0.1"], "moments_of_the_structures_atoms_bohr_magnetons": [0.0, -0.0, 0.0, 0.0, 0.0, 0.0, -0.0, -0.0, -0.0, -0.0, -0.0, -0.0, -0.01, -0.01, -0.0, -0.0, -0.0, -0.0, 0.01, -0.01, 0.1, 0.12, -0.01, -0.02, -0.0, -4.23, 4.02, -0.05, 0.04, -4.04, 4.04, -0.04, 0.04, -3.97, 3.96, 0.05, -0.0, -4.23, 4.02, -0.05, 0.03, -4.04, 4.06, -0.02, 0.07, -4.02, 4.02, 0.07], "structure": {"cell_A": [[3.551, 0.0, 0.0], [0.0, 8.368, 0.0], [0.0, 0.0, 36.0]], "symbols": "Ge Ge Ir Ir Ir Ir Ge Ge Ge Ge Ir Ir Ir Ir Ge Ge Ge Ge Ir Ir Ir Ir Ge Ge Pt Mn Mn Pt Pt Mn Mn Pt Pt Mn Mn Pt Pt Mn Mn Pt Pt Mn Mn Pt Pt Mn Mn Pt", "substrate_atoms": 24, "positions_from_the_learned_potential_A": [[0.88, 4.12, 6.58], [0.88, 0.56, 7.11], [2.65, 2.37, 7.27], [0.89, 6.48, 7.42], [2.66, 8.37, 8.92], [0.89, 4.11, 9.02], [2.66, 5.87, 9.02], [2.66, 2.38, 9.72], [0.88, 0.28, 10.64], [0.89, 5.19, 11.3], [2.66, 6.91, 11.37], [0.89, 2.7, 11.42], [2.66, 4.7, 13.12], [0.89, 0.46, 13.16], [2.66, 2.2, 13.19], [2.67, 7.1, 13.86], [0.89, 5.0, 14.86], [0.89, 1.52, 15.45], [2.66, 3.27, 15.47], [0.89, 7.37, 15.58], [2.66, 0.94, 17.13], [0.9, 5.24, 17.49], [2.68, 6.95, 17.4], [2.68, 3.36, 17.85], [0.91, 5.53, 29.42], [2.68, 3.43, 29.42], [2.68, 5.53, 27.45], [0.91, 3.43, 27.45], [0.91, 5.53, 25.47], [2.68, 3.43, 25.47], [2.68, 5.53, 23.5], [0.91, 3.43, 23.5], [0.91, 5.53, 21.52], [2.68, 3.43, 21.52], [2.68, 5.53, 19.54], [0.91, 3.43, 19.54], [0.91, 1.34, 29.42], [2.68, 7.62, 29.42], [2.68, 1.34, 27.45], [0.91, 7.62, 27.45], [0.91, 1.34, 25.47], [2.68, 7.62, 25.47], [2.68, 1.34, 23.5], [0.91, 7.62, 23.5], [0.91, 1.34, 21.52], [2.68, 7.62, 21.52], [2.68, 1.34, 19.54], [0.91, 7.62, 19.54]], "relaxed_positions_A": [[0.88, 4.12, 6.58], [0.88, 0.56, 7.11], [2.65, 2.37, 7.27], [0.89, 6.48, 7.42], [2.66, 8.37, 8.92], [0.89, 4.11, 9.02], [2.66, 5.87, 9.02], [2.66, 2.38, 9.72], [0.88, 0.28, 10.64], [0.89, 5.19, 11.3], [2.66, 6.91, 11.37], [0.89, 2.7, 11.42], [2.66, 4.65, 13.09], [0.89, 0.43, 13.15], [2.66, 2.16, 13.19], [2.66, 7.04, 13.86], [0.89, 4.95, 14.84], [0.89, 1.48, 15.4], [2.66, 3.25, 15.51], [0.89, 7.3, 15.59], [2.66, 0.86, 17.01], [0.89, 5.13, 17.52], [2.66, 6.85, 17.39], [2.66, 3.18, 17.89], [0.89, 5.3, 29.52], [2.67, 3.21, 29.52], [2.67, 5.3, 27.54], [0.89, 3.21, 27.54], [0.89, 5.3, 25.57], [2.67, 3.21, 25.57], [2.67, 5.3, 23.58], [0.89, 3.2, 23.58], [0.89, 5.31, 21.61], [2.67, 3.19, 21.61], [2.67, 5.28, 19.61], [0.89, 3.21, 19.67], [0.89, 1.12, 29.52], [2.67, 7.39, 29.52], [2.67, 1.12, 27.54], [0.89, 7.39, 27.54], [0.89, 1.12, 25.57], [2.67, 7.39, 25.57], [2.67, 1.1, 23.57], [0.89, 7.39, 23.56], [0.89, 1.09, 21.57], [2.67, 7.38, 21.52], [2.67, 1.05, 19.56], [0.89, 7.34, 19.52]], "largest_force_eV_per_A": 0.048}, "run_times": ["structure search with the learned potential PET-MAD and D3 (48 atoms): 75 s on 16 vCPUs (Intel Xeon).", "r²SCAN+rVV10 relaxation of a slab in our DFT code, 3 runs (24 to 48 atoms): 40 to 388 s each on 16 vCPUs (AMD EPYC, Intel Xeon).", "r²SCAN+rVV10 single point of a slab in our DFT code, 3 runs (24 to 48 atoms): 25 to 230 s each on 16 vCPUs (AMD EPYC)."]}